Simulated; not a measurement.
{"formula": "GaVO4", "space_group": "Cmcm", "property": "surface energy and band edges", "of": {"face": "(1 1 2)", "termination": "2 O, with O at 0.12 Å beneath it as cut"}, "method": {"name": "r²SCAN on a slab, with HSE06 for the band edges that are marked so", "program": "dft", "known_error": "In our tests on ten faces, ionisation energies were on average 0.4 eV off in HSE06 and 0.8 in r²SCAN, and up to 1.1 and 1.7 too low (MgO), and seven faces' affinities 0.3 and 0.4 eV off on average, and up to 0.9 and 1.2; the surface energy is untested."}, "notes": ["The band edges are the crystal's own, and leave out the face's states in the gap.", "The cut breaks 7.3 Ga–O (2.00 Å) and 3.7 V–O (1.65 Å) bonds per nm², for the two new faces together.", "The slab is bare and stoichiometric. A learned potential (PET-OMat) chose its cut and starting positions, from which r²SCAN relaxed it, with its middle held. A reconstruction may have been missed.", "The remaining notes are on the crystal's structure and ground state.", "In our tests on thirteen oxides of pentavalent V, the gap in r²SCAN was from 13% narrower than the measured one to 30% wider, and more often wider."], "caution": "Some of these results are doubtful; see the notes after them.", "structure": {"cell": {"a": 5.576, "b": 8.194, "c": 6.017}, "sites": [["Ga", "4a", 0, 0, 0], ["V", "4c", 0, 0.3579, 0.25], ["O", "8f", 0, 0.238, 0.0297], ["O", "8g", 0.2338, 0.9794, 0.25]], "relaxed_in": "r²SCAN", "starting_structure": "a calculated one from the Alexandria database", "slab": {"atoms": 84, "thickness_A": 17.6, "surface_cell": {"a": 4.96, "b": 11.09, "gamma": 96.8}}}, "values": {"surface_energy_J_per_m2": 0.59, "ionisation_energy_eV": 8.38, "electron_affinity_eV": 4.81, "ionisation_energy_hse06_eV": 9.16, "electron_affinity_hse06_eV": 4.4, "gap_at_face_eV": 3.17, "filled_surface_states_above_valence_top_eV": 0.26, "empty_surface_states_below_conduction_bottom_eV": 0.13, "tensile_surface_stress_averaged_over_directions_N_per_m": 0.6, "outer_atoms_move_out_from_slab_middle_A": {"O": 0.39}}, "ground_state": {"method": "r²SCAN", "program": "dft", "energy_above_hull_meV_per_atom": 0, "magnetic_order": "none"}, "notes_on_the_results": {"notes": ["Relaxing forms new V–O bonds of 1.77 Å in place of severed ones.", "It moves O atoms by up to 1.5 Å, so the values are of a face that has rearranged, and may no longer end as it was cut."]}, "run_times": {"this_property": ["The learned potential PET-OMat, first guess at the structure, which DFT may not use (12 atoms): 10 s on 4 vCPUs (AMD EPYC).", "The learned potential PET-OMat, screening and relaxations of candidate slabs, 3 runs (at most 128 atoms): from 92 s (1 face) to 15 min (13 faces) on 16 vCPUs (AMD EPYC), summing to 19 min.", "r²SCAN relaxation in a fixed cell, 6 runs (cell with vacuum): from 15 s (36 atoms, 9 k-points, 6 steps) to 44 s (84 atoms, 8 k-points, 5 steps) on 16 vCPUs (AMD EPYC), summing to 2.9 min.", "r²SCAN single point, 7 runs (cell with vacuum): from 12 s (60 atoms, 6 k-points) to 43 s (96 atoms, 8 k-points) on 16 vCPUs (AMD EPYC), summing to 2.6 min.", "r²SCAN single point, 5 runs: from 8 s (12 atoms, 100 k-points) to 47 s (36 atoms, 16 k-points, cell with vacuum) on 4 vCPUs (AMD EPYC), summing to 97 s.", "r²SCAN single point with band energies, 3 runs (cell with vacuum): from 53 s (60 atoms, 16 k-points, bands at 22 k-points) to 88 s (84 atoms, 10 k-points, bands at 22 k-points) on 16 vCPUs (AMD EPYC), summing to 3.7 min.", "r²SCAN single point with band energies, 2 runs (12 atoms, bands at 1 k-point): 6 s (45 k-points) and 7 s (64 k-points) on 4 vCPUs (AMD EPYC).", "HSE06 single point with band energies (12 atoms, 45 k-points, bands at 3 k-points): 12 s on 16 vCPUs (AMD EPYC).", "HSE06 single point, 3 runs (6 k-points, cell with vacuum): from 3.6 min (36 atoms) to 33 min (60 atoms) on 16 vCPUs (AMD EPYC), summing to 54 min.", "Together these used 22 vCPU-hours.", "These runs were for 3 cuts of its faces together."]}}